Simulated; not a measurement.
{"formula": "Mn(O2)F4", "space_group": "P-1", "property": "electric field gradients and quadrupole couplings", "method": {"name": "r²SCAN+rVV10", "program": "dft", "known_error": "In our tests on 74 crystals, none a known magnet or with a U, 83 quadrupole couplings lay typically 10% from the measured ones, but small ones can be far off, and in four salts with nearly degenerate d orbitals Fe's Mössbauer splittings were mostly 1.6 to 3 times too large."}, "notes": ["The gradients are for atoms at rest. Vzz is the tensor's principal value of largest size. A coupling is the size of eQVzz/h, for the isotope's tabulated quadrupole moment Q (Stone, IAEA, INDC(NDS)-0833, 2021). A site's number counts its element's sites in the structure's order.", "The gradients are those of the magnetic state, whose order, uneven filling of the orbitals or slight distortion can give a site a gradient or an asymmetry that the structure's symmetry forbids. Where it makes a site's atoms differ, the largest is given. An NQR line leaves out the hyperfine field of that order, which would split it.", "The remaining notes are on the crystal's structure and ground state.", "A non-collinear magnetic order, of which none was calculated, may be lower.", "r²SCAN+rVV10 can give a metal moments that are too large, or that the real one lacks, and can choose the wrong order."], "caution": "Some of these results are doubtful; see the notes after them.", "structure": {"cell": {"a": 2.995, "b": 4.758, "c": 6.692, "alpha": 78.98, "beta": 87.16, "gamma": 69.77}, "sites": [["Mn", "1a", 0, 0, 0], ["O", "2i", 0.1639, 0.4347, 0.4544], ["F", "2i", 0.0623, 0.9374, 0.7495], ["F", "2i", 0.3612, 0.2679, 0.937]], "relaxed_in": "r²SCAN+rVV10", "starting_structure": "a calculated one from the Alexandria database"}, "values": {"sites": {"Mn": {"Vzz_1e21_V_per_m2": -12.3, "asymmetry": 0.26, "Vzz_axis": "towards a neighbouring F", "isotope": "55Mn", "quadrupole_coupling_size_MHz": 98.3, "highest_NQR_line_MHz": 29.1}, "O": {"Vzz_1e21_V_per_m2": 11.4, "asymmetry": 0.78, "isotope": "17O", "quadrupole_coupling_size_MHz": 7.04, "highest_NQR_line_MHz": 1.93}, "F1": {"Vzz_1e21_V_per_m2": 12.7, "asymmetry": 0.12}, "F2": {"Vzz_1e21_V_per_m2": -13.2, "asymmetry": 0.95}}}, "ground_state": {"method": "r²SCAN+rVV10", "program": "dft", "energy_above_hull_meV_per_atom": 77, "magnetic_order": "ferromagnetic", "kind_of_order_is_decided_in_this_method": false}, "notes_on_the_results": {"notes": ["By Löwdin's projections, Mn's d orbitals hold 4.84 electrons, and dxy + dx²−y² − (dxz + dyz)/2 − dz² is −0.08, with z along the axis of Vzz. These counts move charge from anions to cations, so they compare only between sites with like neighbours, and to about 0.03 electron. A positive imbalance makes Vzz more positive, but uneven p orbitals, which aren't counted, often outweigh it.", "At O, F1 and F2, a coarser mesh of k-points may change the gradient by up to a quarter, or by 0.04 × 10²¹ V/m² where it is small.", "Where the asymmetry is near 1, Vzz's sign and axis say little.", "The remaining notes are on the crystal's structure and ground state.", "The magnetic order is undecided, since the lowest states are too close to rank with confidence.", "The crystal's O₂ or O₃ groups have unpaired electrons, which r²SCAN+rVV10 spreads into a band. The superoxides of K, Rb and Cs are really insulators (Kováčik et al., 2012, arXiv:1206.1423), and this crystal may well be one too."]}, "run_times": {"this_property": ["r²SCAN+rVV10 single point with electric field gradients, 2 runs (7 atoms, spin-polarised): 2.0 min (2,310 k-points) and 2.7 min (4,860 k-points) on 16 vCPUs (AMD EPYC).", "r²SCAN+rVV10 single point (7 atoms, 1,152 k-points, spin-polarised): 54 s on 16 vCPUs (AMD EPYC).", "Together these used 89 vCPU-minutes."]}}